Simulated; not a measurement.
{"formula": "Sm(IO3)3", "space_group": "P2_1/c", "property": "point defect", "of": {"defect": "F on O's site", "site": ["O", "4e", 0.3627, 0.6641, 0.0466]}, "method": {"name": "HSE06 supercell at one k-point, with the atoms held where r²SCAN left them after a search in PBEsol, and corrected for its size", "program": "VASP 6.6.1, with our DFT code for the band gap and the permittivities, and pydefect 0.10.1 for the correction"}, "notes": ["Only the nearest neighbours are listed, so longer bonds may be left out.", "The remaining notes are on the crystal's structure and ground state.", "Sm is calculated as trivalent, with its 4f electrons held in the core, so their moment and levels are left out. Its PAW file is pslibrary's, regenerated with an added f projector that was set by agreement with VASP.", "Sm's empty 4f level may really lie below the conduction band, and narrow the gap.", "The gap in r²SCAN is usually too narrow, unless a real 4f level lies inside it.", "The ground state's values with spin–orbit coupling are our DFT code's without it, plus the changes that VASP finds in r²SCAN, since our DFT code can't add it with our PAW files that hold 4f electrons in the core."], "caution": "Some of these results are doubtful; see the notes after them.", "structure": {"cell": {"a": 7.205, "b": 8.596, "c": 13.499, "beta": 99.6}, "sites": [["Sm", "4e", 0.1736, 0.2433, 0.1444], ["I", "4e", 0.1692, 0.7061, 0.112], ["I", "4e", 0.2681, 0.0223, 0.8904], ["I", "4e", 0.3282, 0.544, 0.8578], ["O", "4e", 0.0224, 0.5232, 0.3873], ["O", "4e", 0.0283, 0.1691, 0.4864], ["O", "4e", 0.1478, 0.6919, 0.825], ["O", "4e", 0.1586, 0.5274, 0.1824], ["O", "4e", 0.233, 0.2086, 0.8256], ["O", "4e", 0.3207, 0.0792, 0.0205], ["O", "4e", 0.338, 0.0285, 0.2327], ["O", "4e", 0.3627, 0.6641, 0.0466], ["O", "4e", 0.4745, 0.1727, 0.6354]], "relaxed_in": "r²SCAN", "starting_structure": "a calculated one from the Materials Project"}, "values": {"host_band_gap_eV": 4.99, "stable_charges": [1, 0, -1], "transition_levels": [{"charges": "+1/0", "above_valence_band_eV": 2.44, "below_conduction_band_eV": 2.55}, {"charges": "0/-1", "above_valence_band_eV": 2.91, "below_conduction_band_eV": 2.08}]}, "ground_state": {"method": "r²SCAN", "program": "our DFT code", "energy_above_hull_meV_per_atom": 6, "magnetic_order_without_4f_moments": "none"}, "notes_on_the_results": {"notes": ["Charges from +1 to −1 were calculated, in a supercell of 104 atoms whose images lie 11.2 Å apart. There, at one mean-value k-point, away from Γ, VASP relaxed twelve defect structures with PBEsol, and then, with r²SCAN, the best at each charge that the defect held. A relaxation stops, often at its first step in the second functional, once it is predicted to gain under 4 meV more in the first or 8 meV in the second, and that gain is counted. One that runs out of steps may have up to 50 meV left. The size correction (after Kumagai and Oba) uses a static permittivity of 7.9 to 9.7 by axis. Of three sites it is on the one that is lowest at a charge of +1, by 0.16 and 0.20 eV in PBEsol. Its other charges were started only there, and on another site its levels may differ. Of the nine sites that O has, only three were calculated.", "VASP then ran HSE06 on four of the defect's structures and on the perfect cell, with the atoms held. Those are the states that were stable in r²SCAN or might become so, and the hybrid hasn't tested any other charge. The valence-band top is the perfect cell's highest level, moved by r²SCAN's step from its k-point to the true top, and the gap of 5.0 eV is HSE06's by our DFT code. These values leave out spin–orbit coupling, which narrows the ground state's gap by 0.04 eV. The 4f electrons of Sm are held in the core, so any band edge, level or trapping that they would bring is left out.", "As the Fermi level rises through the gap, the defect's charge goes from +1 to 0, then −1. (+1/0) lies 2.44 eV above the valence-band top and 2.55 eV below the conduction-band bottom. (0/−1) lies 2.91 eV above the valence-band top and 2.08 eV below the conduction-band bottom.", "Counting from the valence-band top, the study from r²SCAN's energies, in the same gap, has (+1/0) at 2.06 eV; (0/−1) unsettled at 3.18 eV. That study's energy at a charge of 0 isn't plain r²SCAN's, whose self-interaction tends to spread a carrier. The trapped electron's energy is taken from its orbital, as calculated in the same structure without that carrier. Not all of that study's levels are settled.", "At a charge of +1, it has 1 I at 1.96 Å, where O had 1 I at 1.81 Å, and lies 0.5 Å off the site. At a charge of 0, with one unpaired electron and 75% of the atoms' spin on one I and one O, it has 2 I at 2.27 to 2.58 Å and 2 O at 2.71 Å, where O had 2 I at 1.81 to 2.72 Å and 2 O at 2.79 Å, and lies 0.3 Å off the site, and one O atom has moved 1.0 Å towards the defect's site. At a charge of −1, it has 2 I at 2.31 to 2.46 Å and 1 O at 2.71 Å, where O had 1 I at 1.81 Å and 1 O at 2.89 Å (of which 1 I is now 3.10 Å away), and lies 0.7 Å off the site, and one I atom has moved 0.7 Å away from the defect's site.", "At a charge of 0, HSE06 leaves a force of 0.7 eV/Å, net of any in the perfect cell, on an atom, so that state might gain up to some tenths of an eV by relaxing. With self-interaction taken out, the study in r²SCAN traps an electron 2.93 eV from the conduction-band bottom, at a charge of 0. Methods can differ by half an eV or more on such a carrier, even on one structure.", "HSE06 often makes so wide a gap too narrow, by a few tenths of an eV or, in the widest, by over 2 eV, so levels may lie further from one edge or both than is given, and one just inside the true gap may be missed.", "The remaining notes are on the crystal's structure and ground state.", "The crystal lies 6 meV per atom above another structure of this formula, one built by analogy with a form of PrI₃O₉, in space group P2_1/c too but with its atoms arranged differently."], "on_the_method": {"known_error": "Twenty donors' levels were 0.13 eV from measured ones on average, but the eight deeper than 0.1 eV were 0.3 off and the worst 1.2."}}, "run_times": {"this_property": ["Our DFT code, r²SCAN single point (52 atoms, 18 k-points): 10 s on 16 vCPUs (AMD EPYC).", "Our DFT code, HSE06 single point with band energies (52 atoms, 8 k-points, bands at 1 k-point): 6.9 min on 32 vCPUs (Intel Xeon).", "Our DFT code, r²SCAN single point with band energies (52 atoms, 24 k-points, bands at 4 k-points): 12 s on 16 vCPUs (AMD EPYC).", "Our DFT code, r²SCAN DFPT Γ-point phonons, permittivity and Born charges with their ground state (52 atoms, 18 k-points): 83 min on 16 vCPUs (AMD EPYC).", "pydefect, finite-size charge corrections, 20 runs: 2 to 3 s each on 4 vCPUs, summing to 43 s.", "Its runs, timed or not, include those on the perfect crystal, and the semilocal search for the defect's structures."]}}